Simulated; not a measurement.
{"material": "amorphous SiO₂/largely crystalline HfO₂ with an oxide layer of 50% Eu and 50% La", "family": "dipole layers between amorphous silica and largely crystalline hafnia", "design": {"dopant": "La", "codopant": "Eu", "share": 50}, "added_cations_1e14_per_cm2": {"Eu": 3.63, "La": 3.63}, "method": "Learned potentials made this structure. NEP89 quenched the two films, and PET-MAD relaxed them, and then, with every mass set to 25 u, melted the middle of the stack at 5000 K, held it at 3200 K for 4.5 ps, cooled it to 1400 K in 9 ps and then to 100 K, and relaxed it. r²SCAN in VASP at 420 eV (PAW, Γ point, dipole correction) then relaxed it for up to 12 steps, towards 0.12 eV/Å. Atoms tagged 0 stayed where the potentials put them, and those tagged 2 moved as one body. A threshold shift is the vacuum step of a blank, which is the same stack with a layer of HfO₂, less this stack's. The learned potential is poor for open 4f shells, so it melted Y in place of Eu, and only the DFT relaxation tells the two apart. There Eu is trivalent, with its 4f electrons held in the core, so their levels are left out of the gap. Our DFT code has no PAW file of Eu, Gd or Yb with 4f in the core, so VASP calculated these cells. The undoped ones are our DFT code's.", "check_against_measurements": "This method missed its check: for six elements, differences between mean shifts were 0.32 V off, where 0.25 was allowed and predicting no change gives 0.44. That supports a large change's direction, and not its size. The other quantities are unchecked. No measured shift was compared for Eu.", "limits": "There is no silicon channel, gate metal or fixed charge, and the layer was put at the interface by hand. The potentials have no explicit long-range electrostatics. PET-MAD's energies favour large dipoles more than r²SCAN's do, so it probably exaggerates differences between layers. The slab's free faces can set its gap. The melt's height is fixed by an assumed volume for each oxide, which the added thickness mostly repeats.", "note": "This is one small glass. Its step scatters from glass to glass by 0.6 to 1.2 V, depending on the layer, so only the mean of many is a prediction. A state's shares are of its weight inside VASP's PAW spheres, and another division would give other shares.", "zero_of_the_shifts": "The blank only adds HfO₂ to HfO₂, which should shift nothing, yet its vacuum step lies 0.26 ± 0.05 V from that of the stack with no layer, for an unknown cause. So the zero of these shifts is unsure by about that much, and those from the blank were mostly more negative than the measured ones.", "threshold_shift_of_all_cells_V": {"mean": -0.536, "standard_error": 0.068, "cells": 127, "mean_from_the_stack_with_no_layer": -0.275}, "r2SCAN": {"vacuum_step_hafnia_less_silica_eV": -1.03, "slab_gap_eV": 4.316, "highest_filled_state_shares": {"Si": 0.0, "O": 0.88, "Hf": 0.04, "Eu": 0.04, "La": 0.05}, "lowest_empty_state_shares": {"Si": 0.0, "O": 0.06, "Hf": 0.18, "Eu": 0.11, "La": 0.66}, "threshold_shift_V": -0.822, "largest_force_left_eV_per_angstrom": 0.3, "dopants": {"Eu": {"effective_coordination_number": 5.41, "oxygen_bond_angstrom": 2.323, "share_of_its_oxygens_on_Si": 0.16, "share_of_its_oxygens_on_Hf": 0.79}, "La": {"effective_coordination_number": 4.86, "oxygen_bond_angstrom": 2.418, "share_of_its_oxygens_on_Si": 0.31, "share_of_its_oxygens_on_Hf": 0.69}}, "Si_O_Si_bridges": 44, "oxygens_on_one_Si": 8, "O_O_bonds": 0}, "structure_from_the_learned_potentials": {"cell_angstrom": [10.5, 10.5, 29.0], "elements": "Si Si Si O O O O O Si O O O O O O O O O Si O Si O O O Si O O O O O Si O Si O O Si Si O Si Si Si O O O Si O O O Si O O Si O Si Si O O O O O O O O Si O O O Si Si O Si Si Hf O O Hf Hf O Hf O O O O O O Hf O Hf O Hf Hf O O Hf Hf O O O O Hf O O Hf O O O O Hf Hf Hf O Hf O O O O O Hf O O O O O Hf O Hf Hf O Hf O O O Hf O Hf O O O O O Hf O O O O O Eu La O O O O O La La O O La O O Eu O Eu Eu", "tags": "10100011001001011011010010101011010110001111011001101101000110010101100012212221222112122222121212221112112111221111212111212122111122222121112111111111111111111111", "positions_angstrom": [[5.231, 9.584, 10.601], [5.356, 6.507, 5.708], [5.565, 1.556, 9.034], [4.18, 5.397, 5.547], [1.628, 4.806, 5.476], [1.114, 8.47, 7.642], [4.588, 2.272, 10.138], [6.958, 6.144, 11.23], [8.049, 5.33, 5.92], [6.78, 2.412, 8.373], [10.106, 0.552, 10.366], [6.089, 2.103, 5.856], [2.906, 4.525, 7.772], [6.001, 4.852, 14.92], [0.042, 10.028, 5.844], [8.526, 1.97, 12.469], [4.527, 5.09, 12.09], [6.75, 5.894, 5.115], [3.324, 5.525, 9.02], [5.666, 9.234, 12.128], [1.043, 8.726, 6.05], [5.305, 8.224, 9.681], [2.514, 9.02, 5.491], [9.442, 9.755, 8.176], [0.408, 1.643, 9.432], [4.476, 9.098, 7.394], [3.751, 10.314, 10.643], [7.927, 3.803, 6.429], [9.623, 8.988, 12.123], [8.487, 1.21, 6.625], [8.024, 4.912, 10.881], [3.019, 1.898, 12.171], [0.017, 8.71, 8.8], [9.151, 4.455, 12.003], [3.513, 2.834, 5.835], [1.637, 1.475, 12.901], [9.672, 2.828, 11.769], [0.571, 7.324, 5.39], [4.574, 1.642, 6.208], [4.758, 7.742, 8.228], [3.324, 1.389, 10.657], [10.166, 2.914, 10.174], [6.125, 0.205, 9.764], [1.884, 1.201, 14.452], [0.358, 5.767, 5.829], [1.992, 1.638, 9.766], [0.898, 8.984, 10.126], [5.62, 6.753, 7.291], [9.351, 6.058, 8.355], [2.5, 5.504, 10.433], [8.766, 5.05, 9.469], [4.083, 9.208, 5.814], [4.885, 5.239, 9.506], [3.005, 5.809, 12.012], [9.804, 0.37, 7.048], [9.66, 7.397, 9.164], [4.896, 7.964, 5.089], [0.142, 5.61, 7.45], [4.504, 1.344, 7.812], [4.906, 8.841, 17.965], [6.752, 3.846, 10.885], [0.369, 1.413, 7.752], [4.37, 0.25, 5.39], [5.643, 5.079, 10.933], [9.456, 5.36, 5.094], [3.245, 7.353, 12.417], [3.315, 7.041, 8.395], [0.178, 9.836, 11.305], [3.064, 0.85, 15.498], [8.207, 6.273, 7.241], [3.06, 4.377, 6.148], [7.349, 2.369, 6.837], [7.193, 6.19, 15.722], [9.917, 5.269, 23.855], [6.42, 8.076, 23.91], [8.108, 10.365, 19.805], [1.17, 9.227, 23.479], [9.919, 0.019, 23.856], [8.168, 3.977, 23.484], [2.553, 10.17, 16.47], [1.169, 7.757, 22.088], [1.167, 5.233, 21.897], [2.917, 5.27, 23.85], [1.22, 6.809, 18.273], [6.451, 1.164, 20.211], [2.919, 1.394, 22.38], [6.094, 7.926, 14.998], [8.171, 9.226, 23.483], [6.416, 2.827, 23.911], [6.418, 1.39, 22.385], [1.168, 3.977, 23.478], [8.166, 2.506, 22.097], [8.645, 7.093, 14.6], [2.919, 6.643, 22.38], [6.493, 7.683, 18.533], [4.677, 10.483, 21.898], [3.17, 7.303, 15.834], [2.92, 8.079, 23.906], [4.674, 5.234, 21.899], [4.669, 3.977, 23.481], [2.972, 1.172, 20.213], [4.757, 0.96, 18.258], [9.852, 7.678, 18.403], [8.169, 7.756, 22.094], [6.569, 3.828, 19.969], [0.332, 8.781, 16.974], [8.168, 5.23, 21.9], [1.051, 0.161, 19.797], [8.196, 4.971, 19.602], [2.383, 8.393, 17.324], [4.671, 7.758, 22.092], [9.916, 1.391, 22.383], [6.309, 1.993, 16.32], [7.945, 0.923, 18.105], [8.046, 8.904, 17.948], [6.396, 9.122, 20.029], [8.168, 10.481, 21.901], [9.826, 3.784, 16.975], [6.418, 5.267, 23.857], [0.821, 4.756, 16.098], [5.667, 6.202, 17.344], [10.145, 4.268, 18.995], [1.167, 10.482, 21.896], [6.462, 2.437, 18.42], [9.922, 8.079, 23.906], [4.579, 10.11, 19.717], [4.672, 9.227, 23.481], [1.166, 2.506, 22.089], [1.248, 5.412, 19.763], [9.805, 1.138, 20.32], [2.974, 6.37, 20.296], [9.842, 6.489, 20.197], [6.42, 6.641, 22.384], [4.669, 2.508, 22.091], [9.918, 6.642, 22.382], [6.419, 0.017, 23.859], [2.92, 0.02, 23.849], [6.539, 6.419, 20.106], [2.917, 2.829, 23.904], [3.247, 2.271, 16.279], [3.03, 2.221, 18.332], [4.716, 3.588, 18.024], [9.919, 2.829, 23.908], [8.273, 6.388, 17.929], [2.632, 9.312, 19.226], [9.6, 2.13, 15.953], [4.686, 5.025, 19.708], [0.062, 5.646, 14.198], [10.007, 9.259, 19.605], [1.241, 0.018, 12.317], [4.393, 0.124, 14.837], [2.023, 5.178, 13.116], [1.165, 1.367, 18.216], [7.759, 8.88, 13.344], [7.59, 2.644, 14.589], [0.526, 2.635, 12.684], [7.893, 10.414, 15.181], [4.032, 4.894, 16.023], [2.51, 3.96, 19.191], [8.676, 4.634, 15.477], [9.476, 0.129, 16.659], [7.935, 3.762, 17.91], [4.217, 8.434, 13.957], [6.024, 10.353, 16.403]]}, "structure_after_r2SCAN": {"cell_angstrom": [10.5, 10.5, 29.0], "elements": "Si Si Si O O O O O Si O O O O O O O O O Si O Si O O O Si O O O O O Si O Si O O Si Si O Si Si Si O O O Si O O O Si O O Si O Si Si O O O O O O O O Si O O O Si Si O Si Si Hf O O Hf Hf O Hf O O O O O O Hf O Hf O Hf Hf O O Hf Hf O O O O Hf O O Hf O O O O Hf Hf Hf O Hf O O O O O Hf O O O O O Hf O Hf Hf O Hf O O O Hf O Hf O O O O O Hf O O O O O Eu La O O O O O La La O O La O O Eu O Eu Eu", "tags": "10100011001001011011010010101011010110001111011001101101000110010101100012212221222112122222121212221112112111221111212111212122111122222121112111111111111111111111", "positions_angstrom": [[5.178, 9.625, 10.512], [5.356, 6.507, 5.708], [5.576, 1.564, 9.019], [4.18, 5.397, 5.547], [1.628, 4.806, 5.476], [1.114, 8.47, 7.642], [4.666, 2.326, 10.134], [7.03, 6.332, 11.091], [8.049, 5.33, 5.92], [6.78, 2.412, 8.373], [10.211, 0.636, 10.318], [6.089, 2.103, 5.856], [2.906, 4.525, 7.772], [6.115, 5.079, 14.466], [0.042, 10.028, 5.844], [8.535, 2.085, 12.131], [4.6, 5.476, 12.074], [6.75, 5.894, 5.115], [3.321, 5.524, 9.013], [5.589, 9.275, 12.025], [1.043, 8.726, 6.05], [5.28, 8.224, 9.674], [2.514, 9.02, 5.491], [9.442, 9.755, 8.176], [0.48, 1.725, 9.37], [4.476, 9.098, 7.394], [3.732, 10.4, 10.541], [7.927, 3.803, 6.429], [9.768, 9.084, 12.1], [8.487, 1.21, 6.625], [8.036, 5.026, 10.859], [3.063, 2.032, 12.126], [0.017, 8.71, 8.8], [9.222, 4.587, 11.909], [3.513, 2.834, 5.835], [1.632, 1.597, 12.761], [9.72, 2.964, 11.568], [0.571, 7.324, 5.39], [4.574, 1.642, 6.208], [4.758, 7.742, 8.228], [3.36, 1.489, 10.618], [10.227, 3.034, 9.993], [6.139, 0.194, 9.703], [1.689, 1.28, 14.321], [0.358, 5.767, 5.829], [2.06, 1.777, 9.702], [0.947, 9.004, 10.076], [5.62, 6.753, 7.291], [9.351, 6.058, 8.355], [2.503, 5.478, 10.433], [8.719, 5.034, 9.414], [4.083, 9.208, 5.814], [4.895, 5.276, 9.488], [2.99, 5.94, 11.969], [9.804, 0.37, 7.048], [9.672, 7.388, 9.183], [4.896, 7.964, 5.089], [0.142, 5.61, 7.45], [4.504, 1.344, 7.812], [4.547, 8.838, 17.638], [6.732, 4.008, 11.007], [0.369, 1.413, 7.752], [4.37, 0.25, 5.39], [5.684, 5.291, 10.908], [9.456, 5.36, 5.094], [2.94, 7.519, 12.28], [3.315, 7.041, 8.395], [0.293, 9.909, 11.239], [3.087, 0.994, 15.11], [8.207, 6.273, 7.241], [3.06, 4.377, 6.148], [7.349, 2.369, 6.837], [7.227, 6.387, 15.394], [9.86, 5.692, 23.222], [6.363, 8.499, 23.277], [8.018, 10.752, 19.195], [1.113, 9.65, 22.846], [9.862, 0.442, 23.223], [8.11, 4.399, 22.851], [2.763, 10.166, 15.969], [1.112, 8.18, 21.456], [1.11, 5.655, 21.264], [2.86, 5.692, 23.217], [1.093, 7.051, 17.694], [6.56, 1.655, 19.633], [2.862, 1.816, 21.747], [6.102, 8.223, 14.824], [8.114, 9.649, 22.85], [6.358, 3.249, 23.278], [6.361, 1.813, 21.753], [1.111, 4.4, 22.845], [8.109, 2.928, 21.464], [8.639, 7.352, 14.305], [2.862, 7.066, 21.747], [6.387, 8.0, 17.961], [4.62, 10.905, 21.265], [3.092, 7.314, 15.459], [2.862, 8.502, 23.273], [4.617, 5.656, 21.266], [4.612, 4.4, 22.848], [2.88, 1.517, 19.612], [4.711, 1.153, 17.772], [9.775, 8.017, 17.801], [8.112, 8.179, 21.461], [6.502, 4.262, 19.358], [0.368, 8.964, 16.357], [8.111, 5.652, 21.267], [0.947, 0.567, 19.193], [8.151, 5.324, 19.054], [2.426, 8.492, 16.961], [4.614, 8.18, 21.459], [9.859, 1.814, 21.75], [6.241, 2.339, 15.79], [7.864, 1.209, 17.457], [7.939, 9.18, 17.326], [6.288, 9.58, 19.324], [8.111, 10.903, 21.268], [9.896, 3.956, 16.569], [6.361, 5.69, 23.224], [0.956, 4.897, 15.804], [5.646, 6.383, 16.926], [10.075, 4.561, 18.588], [1.11, 10.905, 21.263], [6.447, 2.796, 17.868], [9.865, 8.501, 23.274], [4.353, 10.321, 19.173], [4.615, 9.65, 22.848], [1.109, 2.929, 21.456], [1.184, 5.724, 19.193], [9.739, 1.545, 19.698], [2.865, 6.795, 19.667], [9.789, 6.91, 19.596], [6.363, 7.063, 21.751], [4.612, 2.93, 21.458], [9.861, 7.064, 21.749], [6.362, 0.44, 23.226], [2.863, 0.442, 23.216], [6.527, 6.861, 19.568], [2.86, 3.252, 23.271], [3.273, 2.449, 15.8], [3.025, 2.556, 17.814], [4.658, 3.798, 17.488], [9.862, 3.251, 23.275], [8.224, 6.681, 17.393], [2.408, 9.625, 18.764], [9.6, 2.431, 15.408], [4.621, 5.456, 18.998], [0.214, 6.108, 14.092], [9.923, 9.722, 18.831], [1.406, 0.111, 12.159], [4.403, 0.443, 14.316], [2.281, 5.16, 13.203], [1.119, 1.718, 17.562], [7.741, 9.058, 13.05], [7.613, 2.984, 14.137], [0.552, 2.741, 12.468], [7.903, 10.746, 14.647], [3.939, 4.983, 15.262], [2.45, 4.295, 18.628], [8.838, 4.965, 15.139], [9.591, 0.393, 16.08], [7.959, 4.033, 17.392], [4.106, 8.66, 13.79], [6.11, 10.66, 15.964]]}, "run_times": ["melt and quench of 2 cells with the learned potential PET-MAD, 64 runs (164 atoms): 2,066 to 4,894 s each on 4 vCPUs (AMD EPYC, Intel Xeon).", "r²SCAN relaxation in VASP, 127 runs (164 atoms): 2,316 to 6,812 s each on 16 vCPUs (AMD EPYC, Intel Xeon).", "HSE06 single point in VASP, 4 runs (164 atoms): 1,960 to 2,099 s each on 16 vCPUs (AMD EPYC)."]}